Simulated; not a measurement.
{"formula": "LaGe5", "space_group": "Immm", "property": "surface energy and work function", "of": {"face": "(0 0 1)", "termination": "2 Ge, with LaGe at 1.75 Å beneath it as cut"}, "method": {"name": "r²SCAN on a slab", "program": "dft", "known_error": "In our r²SCAN tests, work functions were 0.2 eV too low on average and up to 0.7 (37 faces of 16 crystals), and five elements' mean surface energies within 21% of measurement; compounds' are untested."}, "notes": ["The surface stress is rough: in our test on one face of a metal, it went from 0.8 to 1.9 N/m with the mesh and the thickness.", "The cut breaks 15.9 Ge–Ge (2.61 Å) and 15.9 La–Ge (3.53 Å) bonds per nm², for the two new faces together.", "The slab is bare and stoichiometric. A learned potential (PET-OMat) chose its cut and starting positions, from which r²SCAN relaxed it. A reconstruction may have been missed, and no other thickness was tried."], "values": {"surface_energy_J_per_m2": 0.68, "work_function_eV": 4.53, "tensile_surface_stress_averaged_over_directions_N_per_m": 0.7, "outer_atoms_move_out_from_slab_middle_A": {"Ge": -0.04}}, "structure": {"cell": {"a": 3.981, "b": 6.33, "c": 10.085}, "sites": [["La", "2a", 0, 0, 0], ["Ge", "2d", 0.5, 0, 0.5], ["Ge", "8l", 0, 0.1979, 0.3268]], "relaxed_in": "r²SCAN", "starting_structure": "a calculated one from the Materials Project", "slab": {"atoms": 18, "thickness_A": 15.1, "surface_cell": {"a": 3.98, "b": 6.33, "gamma": 90.0}}}, "ground_state": {"method": "r²SCAN", "program": "dft", "energy_above_hull_meV_per_atom": 117, "magnetic_order": "none"}, "notes_on_the_results": {"notes": ["Another cut of this face gives 0.72 J/m²."]}, "run_times": {"this_property": ["The learned potential PET-OMat, first guess at the structure, which DFT may not use (6 atoms): 13 s on 4 vCPUs (AMD EPYC).", "The learned potential PET-OMat, screening and relaxations of candidate slabs, 3 runs (at most 112 atoms): from 33 s (1 face) to 3.8 min (13 faces) on 16 vCPUs, summing to 5.0 min.", "r²SCAN relaxation in a fixed cell, 5 runs (cell with vacuum): from 18 s (18 atoms, 60 k-points, 5 steps) to 93 s (36 atoms, 30 k-points, 8 steps) on 16 vCPUs (AMD EPYC), summing to 5.2 min.", "r²SCAN single point, 10 runs: from 13 s (6 atoms, 2,106 k-points) to 86 s (36 atoms, 63 k-points, cell with vacuum) on 16 vCPUs (AMD EPYC), summing to 6.8 min.", "Together these used 4.5 vCPU-hours.", "These runs were for 5 cuts of its faces together."]}}